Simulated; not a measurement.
{"formula": "AlSb", "space_group": "F-43m", "property": "point defect", "of": {"defect": "Sn on Sb's site"}, "method": {"name": "HSE06 supercell at one k-point, with the atoms relaxed from where r²SCAN+rVV10 left them after a search in PBEsol, and corrected for its size, with r²SCAN+rVV10's changes of energy in a larger supercell of 128 atoms", "program": "VASP 6.6.1, with our DFT code for the band gap and the permittivities, and pydefect 0.10.1 for the correction", "known_error": "Only two deep acceptors' levels were checked, which were 0.06 and 0.13 eV deeper than measured; it binds localised holes less deeply than our study in r²SCAN, by up to 2 eV in the widest gaps; those tests had no larger supercell and no relaxation in the hybrid."}, "notes": ["Charges from +1 to −1 were calculated, in a supercell of 54 atoms whose images lie 13.1 Å apart. There, at one mean-value k-point, away from Γ, VASP relaxed seven defect structures with PBEsol, and then, with r²SCAN+rVV10, the best at each charge that the defect held. A relaxation stops, often at its first step in the second functional, once it is predicted to gain under 4 meV more in the first or 8 meV in the second, and that gain is counted. One that runs out of steps may have up to 50 meV left. The size correction (after Kumagai and Oba) uses a static permittivity of 11.4.", "Only the nearest neighbours are listed, so longer bonds may be left out.", "The remaining notes are on the crystal's structure and ground state.", "The gap in r²SCAN+rVV10 is typically 20 to 30% too narrow, by our tests.", "With spin–orbit coupling a gap in r²SCAN+rVV10 is usually too narrow, so it needn't be nearer the real one than the gap without."], "caution": "Some of these results are doubtful; see the notes after them.", "values": {"host_band_gap_eV": 1.76, "stable_charges": [0, -1], "further_charges_may_be_stable": true, "transition_levels": [{"charges": "0/-1", "above_valence_band_eV": 0.3, "below_conduction_band_eV": 1.47}], "capture_of_a_carrier": {"charge_before": 0, "captures": "electron", "zero_phonon_line_eV": 1.47, "relaxation_energy_eV": 0.2, "mean_phonon_energy_meV": 35, "huang_rhys_factor": 5.7, "classical_barrier_to_nonradiative_capture_eV": 2.01, "emission_peak_if_radiative_eV": 1.27, "emission_width_at_300_K_eV": 0.26}}, "structure": {"cell": {"a": 6.158}, "sites": [["Al", "4a", 0, 0, 0], ["Sb", "4c", 0.25, 0.25, 0.25]], "relaxed_in": "r²SCAN+rVV10", "starting_structure": "a measured one from the Crystallography Open Database"}, "ground_state": {"method": "r²SCAN+rVV10", "program": "our DFT code", "energy_above_hull_meV_per_atom": 0, "magnetic_order": "none"}, "notes_on_the_results": {"notes": ["VASP then relaxed the perfect cell and four of the defect's structures in HSE06, on the same lattice but without dispersion forces. The perfect cell's atoms hardly moved. The valence-band top is the perfect cell's highest level, moved by r²SCAN's step from its k-point to the true top, and the gap of 1.8 eV is HSE06's by our DFT code. These values leave out spin–orbit coupling, which narrows the ground state's gap by 0.21 eV.", "A carrier is widely spread in the hybrid. In so small a cell its exchange with itself and the size correction then make its level too deep, so that isn't settled.", "A charge of +1 isn't counted, since its last carriers are probably the band's own, which only so small a cell holds near the defect.", "With r²SCAN+rVV10, VASP also relaxed the states that are stable or nearly so in a larger supercell, of 128 atoms whose images lie 17.4 Å apart, and corrected them likewise. That changed their energies by +0.05 eV at +1, +0.09 eV at 0 and 0.00 eV at −1. HSE06 wasn't run in that cell, and its energies at those charges are given the same changes.", "As the Fermi level rises through the gap, the defect's charge seems to go from +1 to 0, then −1. (+1/0) isn't settled, and came out 0.10 eV above the valence-band top and 1.66 eV below the conduction-band bottom. (0/−1) lies 0.30 eV above the valence-band top and 1.47 eV below the conduction-band bottom.", "Counting from the valence-band top, the study from r²SCAN+rVV10's energies, in the same gap, has (0/−1) at 0.28 eV. That study's energy at a charge of 0 isn't plain r²SCAN's, whose self-interaction tends to spread a carrier. The trapped hole's energy is taken from its orbital, as calculated in the same structure without that carrier.", "At a charge of −1, it has 4 Al at 2.61 Å, where Sb had 4 Al at 2.67 Å. At a charge of 0, with one unpaired electron and 30% of the atoms' spin on one Sn, it has 4 Al at 2.63 to 2.73 Å, where Sb had 4 Al at 2.67 Å. At a charge of +1, it has 4 Al at 2.62 to 2.74 Å, where Sb had 4 Al at 2.67 Å.", "The defect's own relaxation in HSE06 gained 0.03 eV at +1, 0.03 eV at 0 and 0.00 eV at −1. At a charge of +1 a carrier has a wide orbital, which in so small a cell gains up to 0.08 eV too much by exchange with itself, so it may be bound that much less.", "At a charge of 0 the defect can capture an electron from the conduction-band bottom, which frees 1.47 eV. The atoms then move, by 1.9 amu^½ Å in mass-weighted distance, and give 0.20 eV to phonons, so the emission peaks at 1.27 eV. Of that relaxation, 0.03 eV is the correction for the cell's size, mostly for the ions' polarisation beyond it. The motion and its forces are only those within the cell. By the forces that set off that motion, the phonons' mean energy is 35 meV, and so the Huang–Rhys factor is 5.7. That makes the band 0.20 eV wide at half its height in the cold, and 0.26 eV at 300 K. The two states' parabolas cross 2.0 eV up, which is the classical barrier to capture without light. Any error in HSE06's gap passes into these energies. Stiff modes rule the phonons' mean energy, so the Huang–Rhys factor is a lower bound. In our one test, HSE06 put the emission of C in GaN 0.6 eV too low.", "No starting structure put a second hole into the first one's distortion, so a state with two may lie lower than any here, which would deepen its level or add one."]}, "run_times": {"this_property": ["Our DFT code, r²SCAN single point, 2 runs (2 atoms): 2 s (6×6×6 k-mesh) and 2 s (9×9×9 k-mesh) on 4 vCPUs (AMD EPYC).", "Our DFT code, r²SCAN single point with band energies, 3 runs (2 atoms): from 2 s (6×6×6 k-mesh, bands at 46 k-points) to 3 s (6×6×6 k-mesh, bands at 19 k-points) on 4 vCPUs (AMD EPYC), summing to 7 s.", "Our DFT code, HSE06 single point with band energies (2 atoms, 6×6×6 k-mesh, bands at 3 k-points): 6 s on 16 vCPUs (AMD EPYC).", "Our DFT code, r²SCAN DFPT Γ-point phonons, permittivity and Born charges with their ground state (2 atoms, 6×6×6 k-mesh, 11×11×11 k-mesh for the density and further k-points of its own for the field's response): 11 s on 4 vCPUs (AMD EPYC).", "pydefect, finite-size charge corrections, 18 runs: 2 to 3 s each on 4 vCPUs, summing to 42 s.", "Its runs, timed or not, include those on the perfect crystal, and the semilocal search for the defect's structures."]}}